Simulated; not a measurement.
{"material": "Cu(001) on Al-ended Ti₃AlC₂(0001) (312 MAX structure)", "family": "metal films on conducting carbides and nitrides", "design": {"metal": "Cu(001)", "substrate": "Ti3AlC2(0001):Al"}, "interface": "Cu(001) on Al-ended Ti₃AlC₂(0001) (312 MAX structure)", "metal_structure": "fcc", "model": "A clean film on a clean face, at 0 K. It is strained to a common cell with at least six of its atoms to a layer, and never to a smaller one or a multiple of that, even where the two lattices match, so it usually meets the face at many different sites. The work of adhesion is the work to part them, or twice the metal's surface energy if that is less. The contact angle follows from it by the Young–Dupré equation.", "method": "r²SCAN+rVV10 with PAW at 450 eV, in the DFT code. The learned potential PET-MAD searched for the face's reconstruction and the film's placing, and DFT relaxed the lowest that it found, with the ceramic's lower half held and the film's outer layers rigid. There is no dipole correction. Each material's crystal and surface energy, and an insulator's band edges, were calculated once beforehand, and aren't among this design's timed runs.", "check_against_measurements": {"summary": "The work of adhesion was compared with published wetting, mostly read at second hand (Samsonov 1980, Xiao 1996, Nicholas 1998, Frage 2002, and others). Nearly all is of liquid drops, whose works were divided by 0.78, the median ratio of the liquids' measured tensions to the calculated surface energies. Only six pairs on these crystals were scored, too few for a verdict. Changes between Ag, Cu, Co and Ni on TiN were 0.89 J/m² off, against 1.68 for predicting none. The one change of substrate was 2.7 J/m² off, against a single doubtful angle for Co on ZrN, so the least change is supported only for a change of metal. On TiN and TiC, Ag, Cu, Co and Sn came out 0.5 to 1.2 J/m² too high. Pairs that reacted in the laboratory or were disputed were left out, though some are allowed here, such as Co on TiC. The angle was not scored, and the height is unchecked. Those six are all on the rock salt structure. Two that were found later, Cu on Mo₂C and Ag on Ti₂SnC, were missed by 0.1 and 0.2 J/m². The second was calculated to wet fully, so its value is just twice silver's surface energy. The other structures are unchecked, as are films of Sb, Bi and compounds.", "properties": {"work of adhesion": {"bar": "missed, with an error in a change of 1.30 J/m² where at most 0.45 was allowed, on 4 independent changes where 8 were needed", "least_change_taken_as_resolved": "1.5 J/m²"}}}, "known_limit": "The work to part is the strained film's, while the metal's surface energy is the unstrained one. The contact angle, the cap on the work of adhesion and any interface energy therefore mix the two, and may be biased where the strain changes the film's area by over 5%, as it does in this cell. The size of that bias wasn't calculated.", "warnings": ["This face's ending names its highest atoms, or an ionic crystal's highest cation, which needn't make up its whole outer plane."], "work_of_adhesion_J_per_m2": 3.41, "work_to_part_J_per_m2": 3.41, "work_to_part_before_sides_relax_J_per_m2": 3.64, "work_to_part_by_PET_MAD_J_per_m2": 3.05, "given_back_as_sides_relax_J_per_m2": {"film": 0.06, "ceramic": 0.17}, "contact_angle_degrees": 47, "metal_surface_energy_J_per_m2": 2.02, "ceramic_surface_energy_mean_of_both_faces_J_per_m2": 2.29, "first_layer_above_highest_ceramic_atom_angstrom": 1.86, "first_layer_to_nearest_ceramic_atom": {"Cu–Ti": {"least_angstrom": 4.2, "mean_angstrom": 4.24, "film_atoms": 6, "film_atoms_near_the_least": 6, "near_means_within_angstrom": 0.35}, "Cu–C": {"least_angstrom": 5.26, "mean_angstrom": 5.35, "film_atoms": 6, "film_atoms_near_the_least": 6, "near_means_within_angstrom": 0.35}, "Cu–Al": {"least_angstrom": 2.44, "mean_angstrom": 2.46, "film_atoms": 6, "film_atoms_near_the_least": 6, "near_means_within_angstrom": 0.35}}, "in_the_top_angstrom_of_a_cell_of_the_bare_face": "1 Al", "area_angstrom2": 40.6, "film_principal_strains": [0.0538, 0.014], "angle_as_laid_between_film_shortest_in_plane_bond_and_face_shortest_repeat_degrees": 0.0, "k_mesh": [5, 3, 1], "crystals": ["Ti₃AlC₂ is indexed in P63/mmc, with a = 3.064 Å, c = 18.600 Å, as DFT relaxed it. It started from the Materials Project's entry mp-3747, which PET-MAD relaxed first."], "structure_relaxed_by_PET_MAD": {"cell_angstrom": [[-4.596, 2.653, 0.0], [-1.532, -7.96, 0.0], [0.0, 0.0, 34.453]], "elements": ["Ti", "Ti", "Ti", "Ti", "Ti", "C", "C", "C", "C", "C", "Ti", "Ti", "Ti", "Ti", "Ti", "C", "C", "C", "C", "C", "Ti", "Ti", "Ti", "Ti", "Ti", "Al", "Al", "Al", "Al", "Al", "Ti", "Ti", "Ti", "Ti", "Ti", "C", "C", "C", "C", "C", "Ti", "Ti", "Ti", "Ti", "Ti", "C", "C", "C", "C", "C", "Ti", "Ti", "Ti", "Ti", "Ti", "Al", "Al", "Al", "Al", "Al", "Cu", "Cu", "Cu", "Cu", "Cu", "Cu", "Cu", "Cu", "Cu", "Cu", "Cu", "Cu", "Cu", "Cu", "Cu", "Cu", "Cu", "Cu", "Cu", "Cu", "Cu", "Cu", "Cu", "Cu"], "positions_angstrom": [[-1.532, -6.191, 5.5], [-4.596, -0.884, 5.5], [-3.064, -3.538, 5.5], [-4.596, -6.191, 5.5], [-1.532, -0.884, 5.5], [-4.596, -4.422, 6.523], [-3.064, -1.769, 6.523], [-1.532, -4.422, 6.523], [-1.532, 0.884, 6.523], [-4.596, 0.884, 6.523], [-3.064, -5.307, 7.852], [-1.532, -2.654, 7.852], [-4.596, -2.654, 7.852], [-4.596, 2.653, 7.852], [-3.064, -0.0, 7.852], [-1.532, -6.192, 9.13], [-4.596, -0.885, 9.13], [-3.064, -3.538, 9.13], [-3.064, 1.769, 9.13], [-1.532, -0.885, 9.13], [-4.596, -4.423, 10.205], [-3.064, -1.769, 10.205], [-1.532, -4.423, 10.205], [-1.532, 0.884, 10.205], [-4.596, 0.884, 10.205], [-3.064, -5.307, 12.492], [-1.532, -2.653, 12.492], [-4.596, -2.653, 12.492], [0.0, 0.0, 12.492], [-3.064, 0.0, 12.492], [-4.592, -4.424, 14.782], [-3.06, -1.769, 14.782], [-1.529, -4.424, 14.783], [-1.528, 0.883, 14.784], [-4.592, 0.883, 14.782], [-1.528, -6.195, 15.859], [-4.592, -0.887, 15.858], [-3.06, -3.54, 15.858], [-3.061, 1.768, 15.86], [-1.526, -0.885, 15.859], [-3.065, -5.308, 17.161], [-1.525, -2.651, 17.153], [-4.592, -2.657, 17.152], [0.008, -0.002, 17.16], [-3.062, 0.005, 17.161], [-4.582, -4.431, 18.466], [-3.06, -1.761, 18.44], [-1.534, -4.426, 18.44], [-1.536, 0.889, 18.459], [-4.581, 0.88, 18.467], [-1.53, -6.195, 19.52], [-4.609, -0.908, 19.522], [-3.047, -3.509, 19.521], [-3.057, 1.767, 19.564], [-1.525, -0.877, 19.522], [-2.804, -5.089, 21.791], [-1.321, -2.486, 21.823], [-4.629, -2.903, 21.824], [-0.063, 0.055, 21.848], [-3.129, -0.355, 21.805], [-6.495, -3.574, 23.753], [-7.786, -5.804, 23.752], [-9.09, -8.022, 23.697], [-8.895, -2.226, 23.715], [-5.551, -7.048, 23.712], [-6.748, -9.297, 23.695], [-4.73, -3.103, 25.468], [-6.025, -5.332, 25.486], [-7.307, -7.569, 25.463], [-7.048, -1.805, 25.443], [-8.326, -4.0, 25.442], [-9.588, -6.204, 25.446], [-6.531, -3.562, 27.172], [-7.808, -5.773, 27.172], [-9.084, -7.984, 27.172], [-8.829, -2.235, 27.172], [-5.51, -7.1, 27.172], [-6.787, -9.311, 27.172], [-4.744, -3.12, 28.953], [-6.02, -5.331, 28.953], [-7.297, -7.542, 28.953], [-7.042, -1.793, 28.953], [-8.318, -4.004, 28.953], [-9.595, -6.215, 28.953]]}, "structure_relaxed_by_DFT": {"cell_angstrom": [[-4.596, 2.653, 0.0], [-1.532, -7.96, 0.0], [0.0, 0.0, 34.453]], "elements": ["Ti", "Ti", "Ti", "Ti", "Ti", "C", "C", "C", "C", "C", "Ti", "Ti", "Ti", "Ti", "Ti", "C", "C", "C", "C", "C", "Ti", "Ti", "Ti", "Ti", "Ti", "Al", "Al", "Al", "Al", "Al", "Ti", "Ti", "Ti", "Ti", "Ti", "C", "C", "C", "C", "C", "Ti", "Ti", "Ti", "Ti", "Ti", "C", "C", "C", "C", "C", "Ti", "Ti", "Ti", "Ti", "Ti", "Al", "Al", "Al", "Al", "Al", "Cu", "Cu", "Cu", "Cu", "Cu", "Cu", "Cu", "Cu", "Cu", "Cu", "Cu", "Cu", "Cu", "Cu", "Cu", "Cu", "Cu", "Cu", "Cu", "Cu", "Cu", "Cu", "Cu", "Cu"], "positions_angstrom": [[-1.532, -6.191, 5.5], [-4.596, -0.884, 5.5], [-3.064, -3.538, 5.5], [-4.596, -6.191, 5.5], [-1.532, -0.884, 5.5], [-4.596, -4.422, 6.523], [-3.064, -1.769, 6.523], [-1.532, -4.422, 6.523], [-1.532, 0.884, 6.523], [-4.596, 0.884, 6.523], [-3.064, -5.307, 7.852], [-1.532, -2.654, 7.852], [-4.596, -2.654, 7.852], [-4.596, 2.653, 7.852], [-3.064, -0.0, 7.852], [-1.532, -6.192, 9.13], [-4.596, -0.885, 9.13], [-3.064, -3.538, 9.13], [-3.064, 1.769, 9.13], [-1.532, -0.885, 9.13], [-4.596, -4.423, 10.205], [-3.064, -1.769, 10.205], [-1.532, -4.423, 10.205], [-1.532, 0.884, 10.205], [-4.596, 0.884, 10.205], [-3.064, -5.307, 12.492], [-1.532, -2.653, 12.492], [-4.596, -2.653, 12.492], [0.0, 0.0, 12.492], [-3.064, 0.0, 12.492], [-4.598, -4.415, 14.782], [-3.065, -1.759, 14.782], [-1.534, -4.415, 14.782], [-1.534, 0.894, 14.785], [-4.597, 0.894, 14.782], [-1.534, -6.183, 15.859], [-4.598, -0.874, 15.856], [-3.066, -3.528, 15.856], [-3.067, 1.779, 15.86], [-1.533, -0.873, 15.858], [-3.073, -5.296, 17.156], [-1.531, -2.64, 17.146], [-4.6, -2.647, 17.146], [0.001, 0.009, 17.155], [-3.069, 0.016, 17.156], [-4.596, -4.42, 18.451], [-3.07, -1.749, 18.422], [-1.542, -4.411, 18.423], [-1.547, 0.904, 18.447], [-4.588, 0.899, 18.451], [-1.54, -6.181, 19.507], [-4.616, -0.894, 19.51], [-3.056, -3.496, 19.508], [-3.066, 1.781, 19.57], [-1.535, -0.864, 19.507], [-2.728, -4.984, 21.804], [-1.311, -2.476, 21.792], [-4.617, -2.902, 21.791], [-0.106, 0.081, 21.822], [-3.152, -0.404, 21.798], [-6.475, -3.581, 23.718], [-7.78, -5.838, 23.717], [-9.079, -8.064, 23.649], [-8.898, -2.257, 23.679], [-5.534, -7.049, 23.676], [-6.729, -9.298, 23.646], [-4.716, -3.111, 25.416], [-6.025, -5.341, 25.435], [-7.299, -7.588, 25.416], [-7.036, -1.823, 25.393], [-8.31, -4.02, 25.392], [-9.579, -6.221, 25.393], [-6.523, -3.576, 27.104], [-7.8, -5.787, 27.104], [-9.077, -7.998, 27.104], [-8.821, -2.249, 27.104], [-5.502, -7.114, 27.104], [-6.779, -9.325, 27.104], [-4.736, -3.133, 28.884], [-6.013, -5.345, 28.884], [-7.289, -7.556, 28.884], [-7.034, -1.807, 28.884], [-8.311, -4.018, 28.884], [-9.587, -6.229, 28.884]]}, "run_times": ["search of a film's placings with PET-MAD (84 atoms): 75 s on 16 vCPUs (AMD EPYC).", "r²SCAN+rVV10 relaxation of a slab, 5 runs (24 to 84 atoms): 41 to 191 s each on 16 vCPUs (AMD EPYC)."]}